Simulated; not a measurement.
{"formula": "NbRh", "space_group": "P4/mmm", "property": "optical response and colour of a metal", "method": {"name": "r²SCAN", "program": "dft", "known_error": "In our tests on 21 metals, its reflectance near 633 nm missed the measured one by 4 percentage points in the median, but by 19 to 28 in copper, TiN and AuAl₂, and in an earlier test by 38 in VN."}, "notes": ["The spectrum is that of independent particles, without local fields or spin–orbit coupling. The free electrons' damping isn't calculated, but taken as 0.1 eV. The transitions between bands are smeared by 0.1 eV, and their lifetimes, which would smooth peaks and dips, are left out.", "A reflectance is a flat surface's at normal incidence, and the colour is that of its mirror reflection in daylight. They and ε are means over polarisations. The film is free-standing and has that mean ε, and the sunlight is AM1.5G. The sphere is far smaller than the wavelength, and a value for a range is a mean over photon energy.", "The lowest plasmon is taken as the first energy at which ε₁ rises through zero with an ε₂ under 2, or under 5 if that zero is sharp. The strongest peak of energy loss can lie far higher. Over 8 eV ε₁ often grazes zero, so the plasmon can be many eV wide, and another zero could have counted. Its energy hasn't been tested against measurement."], "values": {"unscreened_plasma_energy_of_free_electrons_eV": 7.7, "polarisation_of_plasmon_and_onset": "none, as they are those of the mean ε", "lowest_plasmon_eV": 9.88, "interband_onset_eV": null, "reflectance_percent": {"450 nm": 62, "550 nm": 65, "633 nm": 61, "650 nm": 60}, "permittivity_at_633_nm": {"ε1": 3.0, "ε2": 37}, "interband_ε2": {"0.5 eV": 41, "0.75 eV": 28, "1 eV": 21, "1.25 eV": 17, "1.5 eV": 20, "2 eV": 37, "3 eV": 19, "5 eV": 16}, "colour_CIELAB": {"L*": 84, "a*": -2, "b*": 2, "C*": 2}, "sunlight_absorbed_by_an_opaque_piece_percent": 33, "daylight_through_a_10_nm_film_percent": 12, "width_of_hyperbolic_range_eV": 0.0, "absorption_of_a_small_sphere_in_water_um2_per_um3": {"400 to 700 nm": 9.8, "700 to 1350 nm": 4.9}, "mean_interband_ε2_from_800_to_2500_nm": 24}, "structure": {"cell": {"a": 2.849, "c": 3.851}, "sites": [["Nb", "1a", 0, 0, 0], ["Rh", "1d", 0.5, 0.5, 0.5]], "relaxed_in": "r²SCAN", "starting_structure": "a measured one from the Crystallography Open Database"}, "ground_state": {"method": "r²SCAN", "program": "dft", "energy_above_hull_meV_per_atom": 0, "magnetic_order": "none"}, "notes_on_the_results": {"notes": ["The free electrons' plasma energy is 7.70 eV (7.7 across c and 7.8 along c). The mean ε₁ first rises through zero at 1.44 eV, but with an ε₂ of 20 that is too damped to count as a plasmon. The lowest zero that is sharp, or has little loss, is the plasmon at 9.88 eV.", "Up to 8 eV, the mean ε₂ of the transitions between bands has a local peak of 37 at 2.0 eV. It is already over 1 at 0.3 eV, the lowest energy that is looked at, so no onset is given. A clear window, in which it stays under 1 just above the plasmon, is looked for only where the plasmon lies under 5 eV.", "At 633 nm, by axis, ε is 0.54 + 43i across c and 7.8 + 26i along c. Depending on the polarisation, it reflects 65% across c and 54% along c, a contrast of 11 points.", "Between 0.5 and 5 eV, a small sphere of it in water absorbs with its most prominent peak at 1.40 eV, where its cross-section for each volume is 8.1 μm² per μm³ and ε is −4.1 + 13i for the polarisation that absorbs most. By 5 eV that cross-section has risen further, to 34. The sphere's plasmon needs ε₁ near −3.5 and a small ε₂.", "From 3.00 eV to 4.17 eV, ε₁ is negative for one polarisation and positive for another, and that is the widest of several such stretches. But to count as hyperbolic it has to be larger in size than ε₂ in both, and no such range is 0.05 eV wide. Within that stretch it comes nearest at 3.40 eV, where ε is −6.8 + 15i across c and 5.7 + 16i along c."]}, "run_times": {"this_property": ["r²SCAN single point with independent-particle optics (2 atoms, 1,792 k-points, 21 empty bands): 6.7 min on 4 vCPUs (Intel Xeon)."]}}